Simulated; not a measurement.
{"formula": "Ni4Rh3", "space_group": "I4/mmm", "property": "magnetic ground state among collinear orders", "method": {"name": "r²SCAN", "program": "dft", "known_error": "On metals of V to Ni other than oxides and halides in our tests, it told rightly whether a magnet has a net moment or is an antiferromagnet in 82 of 96, made strong magnets' net moments 14% too large on average, and gave moments to 13 of 22 that have no magnetic order. Its competing phases and elements may have used any of our builds. Put on one zero, their energies agreed within 0.13 meV per atom in nine of ten, but about one magnetic run in fifty ended in another state."}, "notes": ["The moments are spins alone, and a site's is that within a sphere whose radius is about 0.4 of its atom's shortest bond.", "A label such as Ni1 counts that element's sites, in the structure's order.", "Moments that are too large can reverse the polarisation's sign, as they do in iron.", "In our tests r²SCAN made most magnetic metals' net moments too large, a few by over half. A weak moment can be several times too large, and even a large one may not be real."], "caution": "Some of these results are doubtful; see the notes after them.", "structure": {"cell": {"a": 2.612, "c": 24.959}, "sites": [["Ni", "4e", 0, 0, 0.138], ["Ni", "4e", 0, 0, 0.428], ["Rh", "2a", 0, 0, 0], ["Rh", "4e", 0, 0, 0.29]], "relaxed_in": "r²SCAN", "starting_structure": "a calculated one from the Alexandria database"}, "values": {"magnetic_order": "ferromagnetic", "kind_of_order_is_decided_in_this_method": true, "net_moment_μB_per_formula_unit": 5.99, "magnetisation_T": 0.82, "site_moments_μB": {"Ni1": 0.96, "Ni2": 0.93, "Rh1": 0.89, "Rh2": 0.85}, "spin_polarisation_at_fermi_level_percent": -48, "list_of_orders": [{"order": "parallel spins", "energy_meV_per_magnetic_atom": 0}, {"order": "spins opposed in none of the Ni1–Ni2 pairs at 2.48 Å, all of the Rh2–Rh2 pairs at 2.72 Å and none of the Ni2–Ni2 pairs at 3.59 Å (0.5 to 0.9 μB on Rh)", "energy_meV_per_magnetic_atom": 4.6}, {"order": "spins opposed in half of the Ni1–Ni2 pairs at 2.48 Å, all of the Rh2–Rh2 pairs at 2.72 Å and none of the Ni2–Ni2 pairs at 3.59 Å (0.3 to 0.9 μB on Rh)", "energy_meV_per_magnetic_atom": 25}, {"order": "spins opposed in all of the Ni1–Ni2 pairs at 2.48 Å, all of the Rh2–Rh2 pairs at 2.72 Å and none of the Ni2–Ni2 pairs at 3.59 Å (0.7 μB on Ni and 0.4 to 0.9 μB on Rh)", "energy_meV_per_magnetic_atom": 45}]}, "ground_state": {"method": "r²SCAN", "program": "dft", "energy_above_hull_meV_per_atom": 39}, "notes_on_the_results": {"notes": ["By their coarse meshes of k-points, the list's energies can be several meV off.", "The polarisation is averaged over about 0.1 eV, and is negative since it favours the minority spin.", "Another structure of this formula, one from Alexandria in space group C2/m, lies 21 meV per atom below the crystal.", "This is the lowest state found from 36 collinear starts. The list's distances and energies, per Ni or Rh atom, are from rougher runs with fewer k-points, on the structure relaxed from parallel spins. With the two compared states relaxed and with the full k-points, the best other state lies 4.4 meV per Ni or Rh atom higher. The list leaves out further states, from +64 up.", "The ground state leaves out spin–orbit coupling, which is strong on Rh, and can change or remove the moments, and with them the order and any gap."]}}